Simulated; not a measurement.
{"formula": "Sb3O4F", "space_group": "P2_1/c", "property": "Bader charges", "method": {"name": "r²SCAN, with Bader's analysis of the density", "program": "our DFT code", "known_error": "In our tests on over 100 crystals, our DFT code's and VASP's mean charges of an element differed by 0.01 e in the median, and by about 0.3 e at most, in perchlorates, where our DFT code's match a calculation with all the electrons."}, "notes": ["Sites are numbered by element in the order of the structure's list, and are given only where an element's atoms differ by 0.05 e or more.", "A Bader charge is not an oxidation state: in a salt it's usually smaller, and in an alloy it also counts how the atoms share the space.", "Our own script averages the atoms' charges, and gives any maximum of the density on a bond between two like atoms of a non-metal or metalloid to those atoms.", "The values leave out spin–orbit coupling.", "The remaining notes are on the crystal's structure and ground state.", "The gap in r²SCAN is typically 20 to 30% too narrow, by our tests."], "structure": {"cell": {"a": 5.657, "b": 4.788, "c": 20.553, "beta": 94.27}, "sites": [["Sb", "4e", 0.1825, 0.0715, 0.0811], ["Sb", "4e", 0.2092, 0.0587, 0.7348], ["Sb", "4e", 0.3102, 0.5186, 0.9282], ["O", "4e", 0.1045, 0.1231, 0.6423], ["O", "4e", 0.0937, 0.6689, 0.7301], ["O", "4e", 0.1173, 0.6968, 0.4689], ["O", "4e", 0.3775, 0.1685, 0.5297], ["F", "4e", 0.3972, 0.6819, 0.3613]], "relaxed_in": "r²SCAN", "starting_structure": "a calculated one from the Materials Cloud three-dimensional crystals database, as copied in the data set Massive Atomic Diversity"}, "values": {"mean_charges_e": {"Sb": 1.99, "O": -1.29, "F": -0.8}, "charges_of_unlike_sites_e": {"Sb1": 2.0, "Sb2": 1.95, "Sb3": 2.02}, "mean_basin_volumes_Å3": {"Sb": 21.5, "O": 14.8, "F": 15.2}}, "ground_state": {"method": "r²SCAN", "program": "our DFT code", "energy_above_hull_meV_per_atom": 0, "magnetic_order": "none"}, "run_times": {"this_property": ["Our DFT code, r²SCAN single point with Bader charges (32 atoms, 84 k-points): 22 s on 16 vCPUs (AMD EPYC)."]}}